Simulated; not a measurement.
{"formula": "CuSc6Se3S2", "space_group": "C2/m", "property": "orbital make-up of the electronic states", "method": {"name": "r²SCAN, with Löwdin's projections of the states", "program": "our DFT code", "known_error": "In our tests on 61 crystals, our DFT code and VASP agreed within 0.05 eV on a centre and 1 point on a share nine times in ten, but another choice of orbitals often changes a share by 10 to 60% of itself, and typically moves a centre by 0.1 eV, or by 0.3 for an early metal's d and 0.7 for a metal's p."}, "notes": ["Our DFT code projects the states on free atoms' orbitals, made orthogonal by Löwdin's method, and our own script averages over energy, so counts and shares are approximate.", "A shell's centre is the mean energy of the middle 80% of its filled states, over all its element's atoms, and its marks are the means around their 10% and 90% points. Its count includes its share of the bonds, so a formally empty shell has one too.", "Energies are from the Fermi level, and states are counted down to −12 eV, or −17 for Sc 3d, Se 4p and S 3p. A shell may have gaps between its marks, so its centre is a mean and needn't be a level. Weight in a distant band can pull a mark far out, and the centre too.", "Densities of states are of both spins, and are converged to about 5%, except beside narrow peaks and in dips. Those at the Fermi level are averaged over about 0.1 eV, so beside a steep edge they take in its tail.", "The rest of the states lies in shells that aren't named, such as most elements' outer s, or in no orbital, as between the atoms. Most metals' empty p shells aren't projected on, so their neighbours' counts and shares take in part of that weight.", "The d shell of Sc is wide enough to take in part of the neighbours' states, so its weight in the filled states and at the Fermi level can be too high.", "These states are calculated without spin–orbit coupling, which would split Se 4p."], "values": {"filled_shells": {"Cu 3d": {"electrons_per_atom": 9.6, "centre_eV": -3.67, "lower_mark_eV": -4.1, "upper_mark_eV": -3.4}, "Sc 3d": {"electrons_per_atom": 2.0, "centre_eV": -2.83, "lower_mark_eV": null, "upper_mark_eV": -0.4}, "Se 4p": {"electrons_per_atom": 4.8, "centre_eV": -4.81, "lower_mark_eV": -6.4, "upper_mark_eV": -3.5}, "S 3p": {"electrons_per_atom": 4.8, "centre_eV": -5.37, "lower_mark_eV": -6.5, "upper_mark_eV": -4.1}}, "states_at_the_fermi_level_per_eV_per_atom": 0.33, "mean_states_per_eV_per_atom_in_ranges_from_the_fermi_level": {"−1.5 to 0 eV": 0.39, "−0.3 to 0 eV": 0.34, "0 to 0.3 eV": 0.37, "0 to 1.5 eV": 0.73}, "shares_at_the_fermi_level_percent": {"Sc 3d": 79, "Se 4p": 5, "Cu 3d": 2, "S 3p": 2, "the rest": 13}, "states_at_the_fermi_level_per_eV_per_atom_of_its_element": {"Cu 3d": 0.082, "Sc 3d": 0.51, "Se 4p": 0.061, "S 3p": 0.034}}, "structure": {"cell": {"a": 6.555, "b": 11.335, "c": 6.605, "beta": 109.3}, "sites": [["Cu", "2a", 0, 0, 0], ["Sc", "4i", 0.2477, 0, 0.7693], ["Sc", "8j", 0.2388, 0.1623, 0.2301], ["Se", "2d", 0, 0.5, 0.5], ["Se", "4h", 0, 0.1703, 0.5], ["S", "4g", 0, 0.3341, 0]], "relaxed_in": "r²SCAN", "starting_structure": "a calculated one from the Alexandria database"}, "ground_state": {"method": "r²SCAN", "program": "our DFT code", "energy_above_hull_meV_per_atom": 33, "magnetic_order": "none"}, "notes_on_the_results": {"notes": ["Part of Sc 3d lies far down, among the s bands, which pull its lower mark down to −8.1 eV, so that isn't given as a value.", "Within 1.5 eV of the Fermi level the density of states, per eV and atom and averaged over about 0.1 eV, is highest (1.45) at the upper end of that range. Unaveraged, it is under 0.002, as in a gap or a very light band, from about −3.03 to −1.18 eV."]}, "run_times": {"this_property": ["Our DFT code, r²SCAN single point with density of states (12 atoms, 294 k-points, 1,584-point k-mesh for the density of states): 76 s on 16 vCPUs (Intel Xeon)."]}}